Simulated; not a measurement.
{"formula": "Ba2MgAu", "space_group": "P4/mmm", "property": "Mössbauer parameters", "of": {"nucleus": "197Au"}, "method": {"name": "r²SCAN", "program": "dft", "known_error": "Those of linear gold(I) were 11 to 38% too small, and those of square-planar gold(III) up to 1.9 mm/s off, most of all where the measured one is near zero."}, "notes": ["Spin–orbit coupling is left out, which can move the gradients at and beside Au. In our tests it moved some heavy elements' by next to nothing, and Bi's in Bi₂Se₃ by over half.", "The line was fitted to shifts from −1.47 to +2.45 mm/s, so one outside that range may be further off."], "caution": "The crystal's structure or ground state is in some doubt; see the notes after the results.", "values": {"sites": {"Au": {"isomer_shift_mm_per_s": null, "quadrupole_splitting_mm_per_s": -0.77, "Vzz_1e21_V_per_m2": -7.26, "asymmetry": 0, "Vzz_axis": "along c"}}}, "structure": {"cell": {"a": 4.067, "c": 8.813}, "sites": [["Ba", "2g", 0, 0, 0.2832], ["Mg", "1c", 0.5, 0.5, 0], ["Au", "1d", 0.5, 0.5, 0.5]], "relaxed_in": "r²SCAN", "starting_structure": "a calculated one from the Alexandria database"}, "ground_state": {"method": "r²SCAN", "program": "dft", "energy_above_hull_meV_per_atom": 69, "magnetic_order": "none"}, "notes_on_the_results": {"notes": ["The parameters are for atoms at rest. Velocities are for the γ ray of 77.3 keV. The splitting has the sign of eQVzz, for the ground level's tabulated quadrupole moment Q of +547 mb (Stone, IAEA, INDC(NDS)-0833, 2021).", "At Au the isomer shift comes out as +7.11 mm/s.", "By Löwdin's projections in the DFT code, Au's d orbitals hold 9.72 electrons, and dxy + dx²−y² − (dxz + dyz)/2 − dz² is 0.00, with z along the axis of Vzz. These counts move charge from anions to cations, so they compare only between sites with like neighbours, and to about 0.03 electron. A positive imbalance makes Vzz more positive, but uneven p orbitals, which aren't counted, often outweigh it.", "The isomer shift is against a source in Pt, from the density at the nucleus by a straight line that is fitted to the measured shifts of 12 sites. It misses those by nearly a fifth of their range, so the shift isn't given as a value.", "The remaining notes are on the crystal's structure and ground state.", "Another structure of this formula, one from Alexandria in space group R3m, lies 26 meV per atom below the crystal."]}, "run_times": {"this_property": ["r²SCAN single point with electric field gradients (4 atoms, 7,056 k-points): 2.0 min on 4 vCPUs (Intel Xeon).", "r²SCAN single point with electric field gradients on a coarser k-mesh as a check (4 atoms, 2,700 k-points): 24 s on 4 vCPUs (Intel Xeon).", "r²SCAN single point (4 atoms, 1,440 k-points): 33 s on 4 vCPUs (Intel Xeon).", "Together these used 12 vCPU-minutes."]}}